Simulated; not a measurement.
{"material": "Cd(0001) on B-ended MoB₂(0001) (rhombohedral MoB₂ structure)", "family": "metal films on borides", "design": {"metal": "Cd(0001)", "substrate": "MoB2(0001):B"}, "interface": "Cd(0001) on B-ended MoB₂(0001) (rhombohedral MoB₂ structure)", "metal_structure": "hcp", "model": "A clean film on a clean face, at 0 K. It is strained to a common cell with at least six of its atoms to a layer, and never to a smaller one or a multiple of that, even where the two lattices match, so it usually meets the face at many different sites. The work of adhesion is the work to part them, or twice the metal's surface energy if that is less. The contact angle follows from it by the Young–Dupré equation.", "method": "r²SCAN+rVV10 with PAW at 450 eV, in the DFT code. The learned potential PET-MAD searched for the face's reconstruction and the film's placing, and DFT relaxed the lowest that it found, with the ceramic's lower half held and the film's outer layers rigid. There is no dipole correction. Each material's crystal and surface energy, and an insulator's band edges, were calculated once beforehand, and aren't among this design's timed runs.", "check_against_measurements": {"summary": "The work of adhesion was compared with published wetting, mostly read at second hand (Samsonov 1973, Passerone 2006 and 2007, and others). Nearly all is of liquid drops, whose works were divided by 0.78, the median ratio of the liquids' measured tensions to the calculated surface energies. On 18 pairs, changes were 1.21 J/m² off, against 1.36 for predicting none. All 18 were calculated to wet fully, though 13 were measured at over 90°, perhaps on oxidised faces. Each value is then twice the metal's surface energy, whatever the substrate. With one disputed pair, Cu on TiB₂, the method is no better than predicting no change. The height is unchecked. Those pairs are all on TiB₂, ZrB₂ and HfB₂, so the other borides are unchecked, as are films of Sb, Bi and compounds.", "properties": {"work of adhesion": {"bar": "missed, with an error in a change of 1.21 J/m² where at most 0.45 was allowed, and 55% of signs right where 80% were needed", "least_change_taken_as_resolved": "1.3 J/m²"}}}, "warnings": ["This face's ending names its highest atoms, or an ionic crystal's highest cation, which needn't make up its whole outer plane."], "work_of_adhesion_J_per_m2": 0.92, "work_to_part_J_per_m2": 1.49, "work_to_part_before_sides_relax_J_per_m2": 1.52, "work_to_part_by_PET_MAD_J_per_m2": 0.79, "given_back_as_sides_relax_J_per_m2": {"film": 0.02, "ceramic": 0.01}, "contact_angle_degrees": 0, "metal_surface_energy_J_per_m2": 0.46, "ceramic_surface_energy_mean_of_both_faces_J_per_m2": 3.67, "first_layer_above_highest_ceramic_atom_angstrom": 2.48, "first_layer_to_nearest_ceramic_atom": {"Cd–B": {"least_angstrom": 2.52, "mean_angstrom": 2.61, "film_atoms": 7, "film_atoms_near_the_least": 7, "near_means_within_angstrom": 0.35}, "Cd–Mo": {"least_angstrom": 4.14, "mean_angstrom": 4.24, "film_atoms": 7, "film_atoms_near_the_least": 7, "near_means_within_angstrom": 0.35}}, "in_the_top_angstrom_of_a_cell_of_the_bare_face": "2 B", "area_angstrom2": 54.9, "film_principal_strains": [0.0137, 0.0137], "angle_as_laid_between_film_shortest_in_plane_bond_and_face_shortest_repeat_degrees": 21.8, "k_mesh": [4, 4, 1], "crystals": ["MoB₂ is indexed in R-3m, with a = 3.010 Å, c = 20.848 Å, as DFT relaxed it. It started from the Materials Project's entry mp-2331, which PET-MAD relaxed first."], "structure_relaxed_by_PET_MAD": {"cell_angstrom": [[-7.524, 2.606, 0.0], [-6.019, -5.213, 0.0], [0.0, 0.0, 33.985]], "elements": ["B", "B", "B", "B", "B", "B", "B", "B", "B", "B", "B", "B", "B", "B", "Mo", "Mo", "Mo", "Mo", "Mo", "Mo", "Mo", "B", "B", "B", "B", "B", "B", "B", "B", "B", "B", "B", "B", "B", "B", "Mo", "Mo", "Mo", "Mo", "Mo", "Mo", "Mo", "B", "B", "B", "B", "B", "B", "B", "B", "B", "B", "B", "B", "B", "B", "Mo", "Mo", "Mo", "Mo", "Mo", "Mo", "Mo", "B", "B", "B", "B", "B", "B", "B", "B", "B", "B", "B", "B", "B", "B", "Mo", "Mo", "Mo", "Mo", "Mo", "Mo", "Mo", "Cd", "Cd", "Cd", "Cd", "Cd", "Cd", "Cd", "Cd", "Cd", "Cd", "Cd", "Cd", "Cd", "Cd", "Cd", "Cd", "Cd", "Cd", "Cd", "Cd", "Cd", "Cd", "Cd", "Cd", "Cd", "Cd", "Cd", "Cd"], "positions_angstrom": [[-9.025, -3.476, 17.788], [-7.521, -0.873, 17.784], [-6.019, -3.476, 17.784], [-4.516, -0.866, 17.787], [-10.533, -0.869, 17.784], [-1.507, -0.873, 17.8], [-6.02, 1.734, 17.785], [-10.531, -2.599, 17.77], [-9.034, 0.001, 17.779], [-7.524, -2.61, 17.782], [-6.015, 0.001, 17.786], [-4.52, -2.612, 17.774], [-3.01, 0.002, 17.781], [-7.52, 2.599, 17.775], [-4.508, 0.872, 16.182], [-9.028, -1.739, 16.187], [-7.525, -4.352, 16.174], [-6.018, -1.737, 16.189], [-12.043, -1.74, 16.187], [-3.014, -1.729, 16.178], [-7.533, 0.869, 16.186], [-10.535, -2.608, 14.606], [-9.034, -0.0, 14.607], [-7.526, -2.611, 14.608], [-6.02, 0.0, 14.609], [-4.516, -2.607, 14.606], [-3.011, -0.0, 14.606], [-7.528, 2.604, 14.606], [-4.518, 0.87, 13.971], [-9.033, -1.737, 13.973], [-7.527, -4.344, 13.968], [-6.022, -1.737, 13.974], [-12.042, -1.737, 13.972], [-3.013, -1.738, 13.97], [-7.528, 0.869, 13.973], [-10.533, -2.605, 12.391], [-9.028, 0.0, 12.391], [-7.523, -2.605, 12.392], [-6.019, 0.0, 12.392], [-4.514, -2.606, 12.392], [-3.009, 0.001, 12.389], [0.001, 0.0, 12.391], [-4.514, 0.869, 10.839], [-9.029, -1.738, 10.839], [-7.524, -4.344, 10.839], [-6.019, -1.738, 10.839], [-12.038, -1.738, 10.839], [-3.01, -1.738, 10.839], [-7.524, 0.869, 10.839], [-9.029, -3.475, 10.789], [-7.524, -0.869, 10.789], [-6.019, -3.475, 10.789], [-4.514, -0.869, 10.789], [-10.534, -0.869, 10.789], [-1.505, -0.869, 10.789], [-6.019, 1.738, 10.789], [-10.533, -2.607, 9.233], [-9.028, -0.0, 9.233], [-7.524, -2.607, 9.233], [-6.019, -0.0, 9.233], [-4.514, -2.607, 9.233], [-3.009, -0.0, 9.233], [-7.524, 2.606, 9.233], [-9.029, -3.475, 7.6], [-7.524, -0.869, 7.6], [-6.019, -3.475, 7.6], [-4.514, -0.869, 7.6], [-10.534, -0.869, 7.6], [-1.505, -0.869, 7.6], [-6.019, 1.737, 7.6], [-10.534, -2.606, 6.978], [-9.029, -0.0, 6.978], [-7.524, -2.606, 6.978], [-6.019, -0.0, 6.978], [-4.514, -2.606, 6.978], [-3.01, -0.0, 6.978], [-7.524, 2.606, 6.978], [-9.029, -3.475, 5.5], [-7.524, -0.869, 5.5], [-6.019, -3.475, 5.5], [-4.514, -0.869, 5.5], [-10.534, -0.869, 5.5], [-1.505, -0.869, 5.5], [-6.019, 1.737, 5.5], [-15.022, 1.487, 20.26], [-10.326, -2.234, 20.23], [-12.66, -0.363, 20.219], [-13.082, -3.305, 20.2], [-15.514, -1.462, 20.137], [-9.8, 0.729, 20.167], [-18.27, -2.65, 20.202], [-8.138, 0.52, 22.915], [-10.942, -0.6, 22.926], [-13.307, 1.246, 22.922], [-13.748, -1.726, 22.909], [-16.106, 0.14, 22.917], [-16.527, -2.846, 22.906], [-11.363, -3.594, 22.927], [-15.023, 1.502, 25.699], [-10.294, -2.222, 25.699], [-12.658, -0.36, 25.699], [-13.088, -3.339, 25.699], [-15.453, -1.477, 25.699], [-9.864, 0.757, 25.699], [-18.248, -2.594, 25.699], [-8.144, 0.509, 28.485], [-10.938, -0.608, 28.485], [-13.303, 1.253, 28.485], [-13.733, -1.725, 28.485], [-16.098, 0.136, 28.485], [-16.528, -2.842, 28.485], [-11.368, -3.587, 28.485]]}, "structure_relaxed_by_DFT": {"cell_angstrom": [[-7.524, 2.606, 0.0], [-6.019, -5.213, 0.0], [0.0, 0.0, 33.985]], "elements": ["B", "B", "B", "B", "B", "B", "B", "B", "B", "B", "B", "B", "B", "B", "Mo", "Mo", "Mo", "Mo", "Mo", "Mo", "Mo", "B", "B", "B", "B", "B", "B", "B", "B", "B", "B", "B", "B", "B", "B", "Mo", "Mo", "Mo", "Mo", "Mo", "Mo", "Mo", "B", "B", "B", "B", "B", "B", "B", "B", "B", "B", "B", "B", "B", "B", "Mo", "Mo", "Mo", "Mo", "Mo", "Mo", "Mo", "B", "B", "B", "B", "B", "B", "B", "B", "B", "B", "B", "B", "B", "B", "Mo", "Mo", "Mo", "Mo", "Mo", "Mo", "Mo", "Cd", "Cd", "Cd", "Cd", "Cd", "Cd", "Cd", "Cd", "Cd", "Cd", "Cd", "Cd", "Cd", "Cd", "Cd", "Cd", "Cd", "Cd", "Cd", "Cd", "Cd", "Cd", "Cd", "Cd", "Cd", "Cd", "Cd", "Cd"], "positions_angstrom": [[-9.023, -3.478, 17.767], [-7.524, -0.873, 17.756], [-6.017, -3.477, 17.757], [-4.518, -0.864, 17.759], [-10.536, -0.872, 17.762], [-1.51, -0.875, 17.761], [-6.024, 1.734, 17.764], [-10.531, -2.603, 17.76], [-9.037, -0.0, 17.767], [-7.522, -2.609, 17.768], [-6.017, -0.001, 17.768], [-4.522, -2.611, 17.759], [-3.01, 0.002, 17.761], [-7.522, 2.595, 17.76], [-4.511, 0.877, 16.19], [-9.028, -1.741, 16.197], [-7.519, -4.352, 16.184], [-6.018, -1.736, 16.194], [-12.04, -1.743, 16.195], [-3.02, -1.735, 16.187], [-7.532, 0.861, 16.193], [-10.532, -2.607, 14.611], [-9.033, -0.001, 14.613], [-7.523, -2.611, 14.613], [-6.018, 0.0, 14.612], [-4.516, -2.608, 14.612], [-3.009, 0.0, 14.612], [-7.525, 2.601, 14.612], [-4.514, 0.868, 13.995], [-9.028, -1.738, 13.997], [-7.524, -4.346, 13.995], [-6.02, -1.738, 13.995], [-12.039, -1.739, 13.995], [-3.011, -1.738, 13.995], [-7.525, 0.866, 13.996], [-10.533, -2.606, 12.394], [-9.029, -0.001, 12.392], [-7.523, -2.606, 12.392], [-6.019, -0.0, 12.393], [-4.515, -2.607, 12.393], [-3.01, -0.0, 12.39], [0.001, -0.001, 12.392], [-4.514, 0.869, 10.839], [-9.029, -1.738, 10.839], [-7.524, -4.344, 10.839], [-6.019, -1.738, 10.839], [-12.038, -1.738, 10.839], [-3.01, -1.738, 10.839], [-7.524, 0.869, 10.839], [-9.029, -3.475, 10.789], [-7.524, -0.869, 10.789], [-6.019, -3.475, 10.789], [-4.514, -0.869, 10.789], [-10.534, -0.869, 10.789], [-1.505, -0.869, 10.789], [-6.019, 1.738, 10.789], [-10.533, -2.607, 9.233], [-9.028, -0.0, 9.233], [-7.524, -2.607, 9.233], [-6.019, -0.0, 9.233], [-4.514, -2.607, 9.233], [-3.009, -0.0, 9.233], [-7.524, 2.606, 9.233], [-9.029, -3.475, 7.6], [-7.524, -0.869, 7.6], [-6.019, -3.475, 7.6], [-4.514, -0.869, 7.6], [-10.534, -0.869, 7.6], [-1.505, -0.869, 7.6], [-6.019, 1.737, 7.6], [-10.534, -2.606, 6.978], [-9.029, -0.0, 6.978], [-7.524, -2.606, 6.978], [-6.019, -0.0, 6.978], [-4.514, -2.606, 6.978], [-3.01, -0.0, 6.978], [-7.524, 2.606, 6.978], [-9.029, -3.475, 5.5], [-7.524, -0.869, 5.5], [-6.019, -3.475, 5.5], [-4.514, -0.869, 5.5], [-10.534, -0.869, 5.5], [-1.505, -0.869, 5.5], [-6.019, 1.737, 5.5], [-15.021, 1.489, 20.262], [-10.347, -2.242, 20.251], [-12.661, -0.364, 20.233], [-13.087, -3.276, 20.239], [-15.568, -1.438, 20.275], [-9.758, 0.726, 20.251], [-18.282, -2.695, 20.249], [-8.11, 0.521, 22.936], [-10.942, -0.606, 22.932], [-13.315, 1.229, 22.933], [-13.75, -1.722, 22.933], [-16.121, 0.161, 22.952], [-16.526, -2.862, 22.957], [-11.349, -3.605, 22.925], [-15.025, 1.5, 25.646], [-10.295, -2.224, 25.646], [-12.66, -0.362, 25.646], [-13.09, -3.341, 25.646], [-15.455, -1.479, 25.646], [-9.865, 0.755, 25.646], [-18.249, -2.596, 25.646], [-8.146, 0.507, 28.431], [-10.94, -0.61, 28.431], [-13.305, 1.252, 28.431], [-13.735, -1.727, 28.431], [-16.1, 0.134, 28.431], [-16.53, -2.844, 28.431], [-11.37, -3.589, 28.431]]}, "work_of_adhesion_is_capped": "The calculated work to part is larger than the metal's own work of cohesion, so the work of adhesion is the latter. The work to part is the interface's, and a margin of under about 0.1 J/m² doesn't settle which would break first.", "run_times": ["search of a film's placings with PET-MAD (112 atoms): 46 s on 16 vCPUs (AMD EPYC).", "r²SCAN+rVV10 relaxation of a slab, 5 runs (28 to 112 atoms): 35 to 208 s each on 16 vCPUs (AMD EPYC, Intel Xeon)."]}